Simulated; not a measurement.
{"material": "amorphous Si₆₄Mg₃₆ oxynitride with 63% N", "nominal_atomic_percent": {"Mg": 16.02, "N": 34.96, "O": 20.53, "Si": 28.48}, "how_its_cells_were_made": "The learned potential PET-MAD-S 1.6 cooled 6 melts of about 100 atoms (starting temperature 3700 to 4200 K) at 81 to 92 K/ps, with its pressure corrected to DFT's, to 45% of their starting temperature, and then to 300 K in a few ps. VASP, in r²SCAN+rVV10 without spin, then relaxed each glass's atoms and volume at 0 K. Springs kept the hot anions from pairing. So fast a quench leaves more disorder than a real glass has, and the composition may really crystallise or unmix.", "cells": 6, "density": {"method": "The volume that VASP's r²SCAN+rVV10 gave after the learned potential's quench.", "known_error": "It was 4% from the measured density (root mean square) in 45 oxide glasses and dense films.", "g_per_cm3": 2.9}, "thermal_conductivity": {"method": "Calculated by the harmonic theory of Allen and Feldman, in r²SCAN+rVV10 without spin, by our plane-wave PAW DFT code. That relaxed each cell's atoms again at its volume, to 0.003 eV/Å, and found its force constants by perturbation theory, at 500 eV and Γ. They were interpolated to 4×4×4 wavevectors, with the long-ranged forces of the Born charges. A mode's diffusivity sums its couplings to the others by the heat flux, and we gave that sum's delta function a Gaussian's standard deviation of 1.5 to 1.6 meV, which is four spacings of the lower half of the modes. The modes have Bose–Einstein statistics, and the structure is frozen at every temperature. Anharmonicity, the long free paths of sound waves, any electrons' heat and a film's interfaces are left out.", "known_error": "It usually reads low, and it failed its check on films. For about 55 bulk oxide glasses at room temperature, it gave a median 0.8 of the measured value, and 0.65 to 1.1 for eight in ten. About a quarter of those were measured as diffusivities, which we multiplied by our own heat capacities. For 19 oxide and nitride films the median was 0.8 too, but that range was 0.5 to 1.6, and it predicted the changes between one laboratory's films no better than assuming none. In–Zn and In–Ga–Zn oxides read 0.45 to 0.75, and no oxide of Hf or Zr could be checked. Other temperatures are nearly unchecked, and the cold values can be much lower still, as Si₃N₄'s was at 100 K.", "numerical_tests": "In tests on three to fourteen oxide cells each, other k-points, a higher cutoff or HSE06 moved the value at 300 K by under 2%. Twice the atoms moved Al₂O₃'s by 2%, and SiO₂'s by −1 ± 8%. VASP's force constants, with our own sum, agreed within 3% in two cells.", "cautions": ["Some of these results are doubtful; see the notes after them."], "at_300_k_w_per_m_k": 1.21, "its_standard_error_over_the_cells": 0.01, "by_cell_at_300_k_w_per_m_k": {"1": 1.22, "2": 1.18, "3": 1.22, "4": 1.27, "5": 1.19, "6": 1.19}, "thermal_diffusivity_at_300_k_mm2_per_s": 0.548, "by_temperature_w_per_m_k": {"100 K": 0.499, "150 K": 0.769, "200 K": 0.965, "250 K": 1.11, "300 K": 1.21, "400 K": 1.35, "500 K": 1.43, "600 K": 1.48}, "notes_on_the_results": {"cautions": ["In cells 3, 4 and 6, halving or doubling the Gaussian changes the value at 100 K by 11 to 12%."]}}, "minimum_thermal_conductivity": {"method": "Cahill and Pohl's formula, for comparison, with the speeds of sound from Voigt's averages of VASP's r²SCAN+rVV10 elastic constants. For those a learned potential proposed how the ions follow a strain.", "known_error": "For about 75 oxides and nitrides, the value at 300 K was a median 1.0 times the measured one, and 0.7 to 1.6 for eight in ten. Such cells' Young's moduli average about a fifth under the measured ones, so the speeds are probably a tenth low.", "longitudinal_and_transverse_speeds_km_per_s": [8.46, 4.78], "at_300_k_w_per_m_k": 1.4, "at_high_temperature_w_per_m_k": 2.0}, "thermodynamics": {"method": "Our harmonic sums over the same r²SCAN+rVV10 modes of our DFT code, at constant volume.", "known_error": "They weren't checked against measurements. They leave out anharmonicity, expansion, the glass transition and the configurational entropy.", "heat_capacity_j_per_g_k": {"100 K": 0.223, "150 K": 0.391, "200 K": 0.538, "250 K": 0.661, "300 K": 0.761, "400 K": 0.906, "500 K": 1.0, "600 K": 1.06}, "vibrational_entropy_at_300_k_j_per_k_and_mole_of_atoms": 12.7, "zero_point_energy_mev_per_atom": 98.5}, "vibrations": {"method": "Our sums over the same harmonic r²SCAN+rVV10 modes and Allen–Feldman diffusivities of our DFT code, with the cells pooled. A participation ratio is 1 where all atoms share a mode's energy equally.", "known_error": "They weren't checked against measurements. In four cells of various glasses, VASP's wavenumbers agreed within about 5 cm⁻¹ (root mean square). So small a cell describes the lowest band poorly, and overstates a localised mode's participation ratio.", "columns": ["per cent of the modes", "their mean diffusivity in mm²/s", "per cent of the conductivity at 300 K", "their mean participation ratio at Γ", "per cent of the infrared intensity at Γ, by the Born charges of every cell"], "by_wavenumber_per_cm": {"0 to 100": [2.2, 1.479, 9.5, 0.23, 0.5], "100 to 200": [10.7, 0.758, 23.0, 0.37, 1.9], "200 to 300": [14.0, 0.658, 24.3, 0.42, 3.1], "300 to 400": [13.8, 0.584, 19.2, 0.48, 5.1], "400 to 500": [12.6, 0.445, 11.5, 0.47, 7.7], "500 to 600": [9.9, 0.325, 5.6, 0.4, 9.2], "600 to 700": [7.6, 0.218, 2.4, 0.29, 7.7], "700 to 800": [7.2, 0.186, 1.5, 0.24, 13.8], "800 to 900": [7.0, 0.204, 1.3, 0.21, 17.8], "900 to 1000": [6.6, 0.219, 1.0, 0.18, 17.6], "1000 to 1100": [5.5, 0.235, 0.6, 0.14, 10.1], "1100 to 1200": [2.6, 0.169, 0.2, 0.06, 4.7], "1200 to 1300": [0.3, 0.062, 0.0, 0.03, 0.6], "1300 to 1400": [0.1, 0.045, 0.0, 0.03, 0.3]}}, "dielectric_response": {"method": "Perturbation theory in r²SCAN+rVV10 by our DFT code, on a shifted 2×2×2 mesh, with the ions' part from the harmonic modes at Γ. One soft mode can dominate that part in a cell, so these are medians over every cell.", "known_error": "These weren't themselves checked against measurements. In 356 oxide cells both constants were a median 2% above those of a method in VASP, whose static constant erred by about 25% against measured oxides. That one was 1.6 to 1.8 times too high for five of nine films with much La or Zr, and only 0.4 to 0.6 of the four highest measured constants, those of Nb₂O₅, SrTa₂O₆, LaLuO₃ and a bismuth borate.", "electronic_dielectric_constant": 3.49, "static_dielectric_constant": 9.21, "mean_born_charges_e": {"Mg": 2.08, "N": -2.31, "O": -1.96, "Si": 3.07}}, "run_times": ["r²SCAN+rVV10 relaxation, perturbation theory with a field and Allen–Feldman sums in our DFT code, 6 runs (97 to 103 atoms): 356 to 444 s each on 16 vCPUs (AMD EPYC)."]}